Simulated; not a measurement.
{"formula": "C4H8ClCuOS", "space_group": "P2_1/c", "property": "refractive index and optical absorption", "method": {"name": "r²SCAN+rVV10 by independent particles, moved to HSE06's gap, without excitons, local fields, phonons or spin–orbit coupling", "program": "dft", "known_error": "In our tests on 54 crystals with direct gaps over 1.2 eV, it missed the refractive index measured below the gap by 3% on average, while Abbe numbers were about a quarter too high, and absorption near the edge was often only half the measured."}, "notes": ["Local fields would lower the index and the absorption most for light polarised perpendicular to its layers. In our tests on four layered semiconductors, that index less the one within the layers was 0.2 to 0.6 too high, so a large birefringence may be half the real one, and a small one many times too small or of the wrong sign.", "The remaining notes are on the crystal's structure and ground state.", "r²SCAN binds monovalent Cu in halides too weakly against divalent Cu and the metal, by 0.3 to 0.5 eV for each Cu atom in our tests against measurement. So it makes the real CuCl, CuBr and CuI unstable, and halides with less Cu too stable.", "r²SCAN+rVV10 puts Cu's and Ag's filled d levels too high, so such a compound's gap is typically 0.6 to 1.1 eV too narrow, and can close."], "values": {"refractive_index_at_long_wavelengths": 1.77, "electronic_permittivity": 3.14, "refractive_index_at_589_nm": 1.8, "refractive_index_at_589_nm_by_polarisation": {"at 24° from a": 1.79, "along b": 1.81, "at 37° from c": 1.81}, "birefringence_at_long_wavelengths": 0.018, "birefringence_at_589_nm": 0.019, "abbe_number": 37, "onset_of_direct_absorption_at_1_per_μm_eV": 4.74, "onset_above_band_gap_eV": 0.08, "onset_of_direct_absorption_at_10_per_μm_eV": 5.12, "direct_absorption_at_589_nm_per_μm": 0, "efficiency_of_an_ideal_solar_cell_0.5_μm_thick_by_direct_absorption_percent": 0.0}, "structure": {"cell": {"a": 9.166, "b": 6.382, "c": 11.144, "beta": 103.36}, "sites": [["Cu", "4e", 0.0114, 0.0627, 0.142], ["H", "4e", 0.1032, 0.0545, 0.4354], ["H", "4e", 0.2366, 0.2567, 0.489], ["H", "4e", 0.2645, -0.0057, 0.6748], ["H", "4e", 0.2717, 0.5973, 0.8107], ["H", "4e", 0.3289, 0.5161, 0.3382], ["H", "4e", 0.361, 0.1361, 0.1766], ["H", "4e", 0.363, 0.5881, 0.9704], ["H", "4e", 0.5068, 0.1861, 0.7445], ["C", "4e", 0.1943, 0.1463, 0.4141], ["C", "4e", 0.2895, 0.0876, 0.7592], ["C", "4e", 0.3174, 0.0068, 0.3892], ["C", "4e", 0.4028, 0.2414, 0.2551], ["O", "4e", 0.4401, 0.1242, 0.3662], ["S", "4e", 0.112, 0.1966, 0.7788], ["Cl", "4e", 0.159, 0.6523, 0.5425]], "relaxed_in": "r²SCAN+rVV10", "starting_structure": "a measured one from the Crystallography Open Database"}, "ground_state": {"method": "r²SCAN+rVV10", "program": "dft", "energy_above_hull_meV_per_atom": 141, "magnetic_order": "none"}, "notes_on_the_results": {"notes": ["Every transition is moved up by 1.29 eV, which makes the least direct gap 4.67 eV, as in HSE06. That is also its band gap, to within 0.02 eV.", "The transition across r²SCAN+rVV10's least direct gap, at Γ, is forbidden or nearly so: its Kane energy 2|p|²/m is under 0.01 eV. The first transition at that point whose mean Kane energy is 1 eV or more lies 2.75 eV higher.", "Some polarisation reaches 1 per μm at 4.72 eV, and at 4.91 eV all of them do, a spread of 0.19 eV. The first polarisation lies nearly perpendicular to the bc plane and the last perpendicular to the ab plane, 81° apart.", "Up to 12 eV, the mean ε₂, smoothed by 0.1 eV, has peaks of 2.1 at 6.3 eV, 3.1 at 9.4 eV and 4.1 at 10.3 eV.", "The onsets share the error of HSE06's gap. In our tests on crystals other than halides to which it gave 4 to 6 eV, HSE06 missed 14 measured band gaps by 0.4 eV on average, nearly always too narrow, and 28 edges of absorption by as much, either way.", "The remaining notes are on the crystal's structure and ground state.", "Its volume ends 7% smaller than in the measured structure from which it began. The calculation leaves out thermal and zero-point expansion."]}, "run_times": {"this_property": ["HSE06 single point with band energies (64 atoms, 12 k-points, bands at 6 k-points): 47 s on 16 vCPUs (AMD EPYC).", "r²SCAN+rVV10 single point with independent-particle optics (64 atoms, 32 k-points, 16-point k-mesh for the optics, 278 bands, k·p interpolation between the k-points): 59 s on 16 vCPUs (AMD EPYC).", "r²SCAN+rVV10 single point with independent-particle optics (64 atoms, 32 k-points, 1 k-point for the optics, 90 empty bands): 30 s on 16 vCPUs (AMD EPYC).", "Together these used 36 vCPU-minutes."]}}